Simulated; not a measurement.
{"formula": "YFe4Si2", "space_group": "Pnnm", "property": "magnetic ground state among collinear orders", "method": {"name": "r²SCAN", "program": "dft", "known_error": "On metals of V to Ni other than oxides and halides in our tests, it told rightly whether a magnet has a net moment or is an antiferromagnet in 82 of 96, made strong magnets' net moments 14% too large on average, and gave moments to 13 of 22 that have no magnetic order. Its competing phases and elements may have used one too. Put on one zero, their energies agreed within 0.13 meV per atom in nine of ten, but about one magnetic run in fifty ended in another state."}, "notes": ["The moments are spins alone, and a site's is that within a sphere whose radius is about 0.4 of its atom's shortest bond.", "A label such as Fe1 counts that element's sites, in the structure's order.", "The polarisation is averaged over about 0.1 eV.", "Moments that are too large can reverse the polarisation's sign, as they do in iron.", "r²SCAN puts the magnetic metals Cr, Fe and Co too low in energy beside many of their compounds, so one that has been made can seem unstable, most of all where that element is among its competing phases.", "In our tests r²SCAN made most magnetic metals' net moments too large, a few by over half. A weak moment can be several times too large, and even a large one may not be real."], "caution": "Some of these results are doubtful; see the notes after them.", "structure": {"cell": {"a": 6.528, "b": 7.627, "c": 4.002}, "sites": [["Y", "2a", 0, 0, 0], ["Fe", "4g", 0.1472, 0.3772, 0], ["Fe", "4g", 0.4434, 0.1518, 0], ["Si", "4g", 0.2451, 0.6845, 0]], "relaxed_in": "r²SCAN", "starting_structure": "a calculated one from the Materials Project"}, "values": {"magnetic_order": "ferromagnetic", "kind_of_order_is_decided_in_this_method": false, "net_moment_μB_per_formula_unit": 9.16, "magnetisation_T": 1.07, "site_moments_μB": {"Y": -0.11, "Fe1": 2.58, "Fe2": 2.37, "Si": -0.07}, "spin_polarisation_at_fermi_level_percent": 24, "list_of_orders_from_another_structure_or_filling": [{"order": "spins opposed in all of the Fe–Fe pairs at 2.52 Å, none at 2.59 Å, half at 2.66 Å and all at 4.39 Å", "energy_meV_per_magnetic_atom": -12.1}, {"order": "parallel spins", "energy_meV_per_magnetic_atom": 0}, {"order": "spins opposed in all of the Fe–Fe pairs at 2.52 Å, none at 2.59 Å, half at 2.66 Å and none at 4.39 Å", "energy_meV_per_magnetic_atom": 17.5}, {"order": "spins opposed in none of the Fe–Fe pairs at 2.52 Å, half at 2.59 Å, none at 2.66 Å and half at 4.39 Å", "energy_meV_per_magnetic_atom": 40}]}, "measured": ["The measured magnetic order is antiferromagnetic, in an orthorhombic distortion of the tetragonal structure, by magnetic and heat-capacity measurements, at low temperature, for the crystal whose published structure has space group P4_2/mnm (quoted by Schobinger-Papamantellos et al., Journal of Magnetism and Magnetic Materials, 2012).", "A real order can be non-collinear, or repeat over a longer distance than any of the few arrangements that are calculated."], "ground_state": {"method": "r²SCAN", "program": "dft", "energy_above_hull_meV_per_atom": 31}, "notes_on_the_results": {"notes": ["Opposed spins lay about as low or lower in the rougher runs, and that order may not have been relaxed in the structure by which parallel spins then gained, so the kind of order isn't decided.", "By their coarse meshes of k-points, the list's energies can be several meV off.", "The runs in the list of orders had another structure, spin state or filling of the orbitals than the ground state, so their energies don't measure the coupling of its spins.", "The crystal's relaxation began in space group P4_2/mnm with 14 atoms in the primitive cell, and didn't keep that symmetry.", "This is the lowest state found from 30 collinear starts. The list's distances and energies, per Fe, are from rougher runs with fewer k-points, on one structure from earlier in the search, far from the final one. With the two compared states relaxed and with the full k-points, the best other state lies 7.6 meV per Fe higher. The list leaves out further states, from +62 up.", "Parallel spins gain 46 meV per Fe by a distortion that changes the crystal's symmetry, to which an opposed order led, and the comparison allows for that."]}}